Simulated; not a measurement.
{"formula": "CsBaPS4", "space_group": "Pnma", "property": "electric field gradients and quadrupole couplings", "method": {"name": "r²SCAN+rVV10", "program": "dft", "known_error": "In our tests on 74 crystals, 83 quadrupole couplings of various elements lay typically 10% from the measured ones, and within 25% four times in five, though small ones can be far off."}, "notes": ["The gradients are for atoms at rest. Vzz is the tensor's principal value of largest size. A coupling is the size of eQVzz/h, for the isotope's tabulated quadrupole moment Q (Stone, IAEA, INDC(NDS)-0833, 2021). A site's number counts its element's sites in the structure's order.", "The remaining notes are on the crystal's structure and ground state.", "The gap in r²SCAN+rVV10 is typically 20 to 30% too narrow, by our tests."], "values": {"sites": {"Cs": {"Vzz_1e21_V_per_m2": -6.04, "asymmetry": 0.66, "isotope": "133Cs", "quadrupole_coupling_size_MHz": 0.501, "highest_NQR_line_MHz": 0.102}, "Ba": {"Vzz_1e21_V_per_m2": -5.89, "asymmetry": 0.41, "isotope": "137Ba", "quadrupole_coupling_size_MHz": 33.6, "highest_NQR_line_MHz": 17.3}, "P": {"Vzz_1e21_V_per_m2": -0.2, "asymmetry": 0.77}, "S1": {"Vzz_1e21_V_per_m2": 17.8, "asymmetry": 0.05, "Vzz_axis": "towards a neighbouring P", "isotope": "33S", "quadrupole_coupling_size_MHz": 29.9, "highest_NQR_line_MHz": 15.0}, "S2": {"Vzz_1e21_V_per_m2": 18.4, "asymmetry": 0.23, "Vzz_axis": "towards a neighbouring P", "isotope": "33S", "quadrupole_coupling_size_MHz": 30.9, "highest_NQR_line_MHz": 15.6}, "S3": {"Vzz_1e21_V_per_m2": 18.0, "asymmetry": 0.14, "Vzz_axis": "towards a neighbouring P", "isotope": "33S", "quadrupole_coupling_size_MHz": 30.2, "highest_NQR_line_MHz": 15.2}}}, "structure": {"cell": {"a": 11.618, "b": 6.809, "c": 10.032}, "sites": [["Cs", "4c", 0.0692, 0.25, 0.1387], ["Ba", "4c", 0.1515, 0.25, 0.5979], ["P", "4c", 0.3226, 0.25, 0.8834], ["S", "4c", 0.4104, 0.25, 0.0603], ["S", "4c", 0.4296, 0.25, 0.7212], ["S", "8d", 0.2226, 0.0041, 0.8704]], "relaxed_in": "r²SCAN+rVV10", "starting_structure": "a calculated one from the Materials Project"}, "ground_state": {"method": "r²SCAN+rVV10", "program": "dft", "energy_above_hull_meV_per_atom": 0, "magnetic_order": "none"}, "notes_on_the_results": {"notes": ["By Löwdin's projections, S1's p orbital along the axis of Vzz holds 1.19 electrons, and the two across it 1.72 each on average; S2's p orbital along the axis of Vzz holds 1.19 electrons, and the two across it 1.71 each on average; S3's p orbital along the axis of Vzz holds 1.19 electrons, and the two across it 1.71 each on average. These counts move charge from anions to cations, so they compare only between sites with like neighbours, and to about 0.03 electron. In our tests such counts followed large changes of a gradient, but not always those of about 10%."]}, "run_times": {"this_property": ["r²SCAN+rVV10 single point with electric field gradients (28 atoms, 54 k-points): 15 s on 16 vCPUs (AMD EPYC).", "r²SCAN+rVV10 single point (28 atoms, 54 k-points): 23 s on 16 vCPUs (AMD EPYC).", "Together these used 10 vCPU-minutes."]}}